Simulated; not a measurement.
{"formula": "Ba2NiPtO6", "space_group": "P-3m1", "property": "relaxed structure and formation energy", "method": {"name": "r²SCAN+U (U = 2.4 eV on Ni)", "program": "dft", "known_error": "On oxides and halides with a U in our tests, it missed measured formation enthalpies by 0.03 eV per atom and volumes by 1% on average. Its competing phases and elements may have used any of our builds. Put on one zero, their energies agreed within 0.13 meV per atom in nine of ten, but about one magnetic run in fifty ended in another state."}, "notes": ["A learned potential took the relaxation's first steps, and DFT finished it. No distortion of lower symmetry was looked for, except any that an order of spins or orbitals brings, so the crystal may be unstable against one.", "The values with spin–orbit coupling rest on a further run, with no atom moved. All the others leave it out.", "The hull is built from a list of measured and predicted phases of these elements, in the same method. Most of those were relaxed by a learned potential and then loosely by DFT, which in a few left the potential's cell as it was.", "The energies of the metals with a U, and of O₂, F₂ and Cl₂, each have a shift that is fitted to measured formation enthalpies.", "The formation energy is relative to bcc Ba, Ni's fitted energy, fcc Pt and O₂'s fitted energy.", "Our list of phases has no other structure of this formula, so none was compared.", "In a compound of low-spin Fe, Co or Ni without moments, the gap in r²SCAN+U can be too wide as well as too narrow.", "With spin–orbit coupling a gap in r²SCAN+U is usually too narrow, so it needn't be nearer the real one than the gap without."], "caution": "Some of these results are doubtful; see the notes after them.", "structure": {"cell": {"a": 5.672, "c": 5.134}, "sites": [["Ba", "2d", "1/3", "2/3", 0.2148], ["Ni", "1a", 0, 0, 0], ["Pt", "1b", 0, 0, 0.5], ["O", "6i", 0.1495, 0.8505, 0.7703]], "relaxed_in": "r²SCAN+U (U = 2.4 eV on Ni)", "before_relaxation": {"source": "a calculated one from the Alexandria database", "space_group": "P-3m1", "cell": {"a": 5.743, "c": 5.201}, "sites": [["Ba", "2d", "1/3", "2/3", 0.212], ["Ni", "1a", 0, 0, 0], ["Pt", "1b", 0, 0, 0.5], ["O", "6i", 0.1492, 0.8508, 0.7712]]}}, "values": {"formation_energy_eV_per_atom": -1.837, "energy_above_hull_meV_per_atom": 14, "band_gap_eV": 1.33, "gap_is_direct": false, "least_direct_gap_eV": 1.4, "density_g_per_cm3": 7.25, "volume_Å3_per_atom": 14.31, "magnetic_order": "none", "formation_energy_with_spin_orbit_eV_per_atom": -1.845, "band_gap_with_spin_orbit_eV": 1.22, "least_direct_gap_with_spin_orbit_eV": 1.31, "dimensions_of_bonding": 3, "is_polar": false, "nearest_neighbours_Å": {"Ni–O": 1.88, "Pt–O": 2.02, "Ba–O": 2.84}, "neighbours": {"Ba": "12 O (6 at 2.84, 3 at 2.91 and 3 at 3.38 Å) [BaO₁₂ anticuboctahedron]", "Ni": "6 O at 1.88 Å [NiO₆ octahedron, angles 85 to 95°]", "Pt": "6 O at 2.02 Å [PtO₆ octahedron, angles 78 to 102°]", "O": "1 Ni at 1.88 Å, 1 Pt at 2.02 Å (Ni–O–Pt 82°) and 4 Ba (2 at 2.84, 1 at 2.91 and 1 at 3.38 Å)"}, "shortest_distances_of_other_pairs_Å": {"Ni–Pt": 2.57, "Ba–Ni": 3.46, "Ba–Pt": 3.59, "Ba–Ba": 3.95}, "lowest_mixture_of_other_formulas": [{"formula": "BaNiO3", "space_group": "P6_3/mmc", "share_of_atoms": 0.5, "formation_energy_eV_per_atom": -1.875, "structure_is_from": "the Materials Project"}, {"formula": "BaPtO3", "space_group": "P6_3cm", "share_of_atoms": 0.5, "formation_energy_eV_per_atom": -1.827, "structure_is_by_analogy": true}], "energy_above_that_mixture_meV_per_atom": 14}, "notes_on_the_results": {"notes": ["In a separate calculation of its elastic constants at 0 K, a strain lowered the structure's energy, so it came out mechanically unstable. These values are for it undistorted.", "Through its 12 O, Ba shares faces with 8 Ba, 3 Ni and 3 Pt, and corners with 6 Ba, 3 Ni and 3 Pt. Through its 6 O, Ni shares faces with 6 Ba and 2 Pt, and corners with 6 Ba. Through its 6 O, Pt shares faces with 6 Ba and 2 Ni, and corners with 6 Ba.", "No moments survive from a start with parallel spins.", "Occupations of the d shells' natural orbitals, out of 1 for each spin, with U = 2.4 eV on Ni: Ni, 1.00 × 3, 0.54 × 2 in both spins.", "The band gap is indirect, from Γ to L. The least direct gap lies at L."]}, "run_times": {"relaxation_and_ground_state": ["The learned potential PET-OMat, first guess at the structure, which DFT may not use (10 atoms): 11 s on 4 vCPUs (AMD EPYC).", "r²SCAN+U single point, 4 runs (10 atoms): from 7 s (48 k-points) to 16 s (384 k-points) on 4 vCPUs (AMD EPYC), summing to 48 s.", "r²SCAN+U relaxation (10 atoms, 80 k-points, 5 steps): 13 s on 4 vCPUs (AMD EPYC).", "r²SCAN+U single point with band energies, 3 runs (10 atoms, 384 k-points): from 15 s (bands at 29 k-points) to 17 s (bands at 11 k-points) on 4 vCPUs (AMD EPYC), summing to 49 s.", "r²SCAN+U+SOC single point with band energies (10 atoms, 48 k-points, bands at 10 k-points): 47 s on 4 vCPUs (AMD EPYC).", "r²SCAN+U+SOC single point with band energies (10 atoms, 48 k-points, with a search for the band edges over many further k-points): 54 s on 16 vCPUs (AMD EPYC).", "Together these used 26 vCPU-minutes."]}}